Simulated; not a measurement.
{"formula": "Y2Pd4ZnSi3", "space_group": "P-4m2", "property": "Bader charges", "method": {"name": "r²SCAN, with Bader's analysis of the density", "program": "our DFT code", "known_error": "In our tests on over 100 crystals, our DFT code's and VASP's mean charges of an element differed by 0.01 e in the median, and by about 0.3 e at most, in perchlorates, where our DFT code's match a calculation with all the electrons."}, "notes": ["Sites are numbered by element in the order of the structure's list, and are given only where an element's atoms differ by 0.05 e or more.", "A Bader charge is not an oxidation state: in a salt it's usually smaller, and in an alloy it also counts how the atoms share the space.", "Our own script averages the atoms' charges, and gives any maximum of the density on a bond between two like atoms of a non-metal or metalloid to those atoms.", "Electrons between the atoms, as in an electride, count as an atom's unless the density has a maximum there."], "structure": {"cell": {"a": 4.153, "c": 10.033}, "sites": [["Y", "2g", 0, 0.5, 0.2514], ["Pd", "1a", 0, 0, 0], ["Pd", "1b", 0.5, 0.5, 0], ["Pd", "2g", 0, 0.5, 0.6346], ["Zn", "1c", 0.5, 0.5, 0.5], ["Si", "1d", 0, 0, 0.5], ["Si", "2g", 0, 0.5, 0.8686]], "relaxed_in": "r²SCAN", "starting_structure": "a calculated one from the Alexandria database"}, "values": {"mean_charges_e": {"Y": 1.8, "Pd": -1.1, "Zn": 0.22, "Si": 0.19}, "charges_of_unlike_sites_e": {"Pd1": -0.87, "Pd2": -0.88, "Pd3": -1.32, "Si1": 0.04, "Si2": 0.27}, "mean_basin_volumes_Å3": {"Y": 15.4, "Pd": 20.6, "Zn": 13.5, "Si": 15.4}}, "ground_state": {"method": "r²SCAN", "program": "our DFT code", "energy_above_hull_meV_per_atom": 34, "magnetic_order": "none"}, "run_times": {"this_property": ["Our DFT code, r²SCAN single point with Bader charges (10 atoms, 576 k-points): 38 s on 4 vCPUs (AMD EPYC)."]}}